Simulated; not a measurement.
{"formula": "BaHfS3", "space_group": "Pnma", "property": "vacancy", "of": {"defect": "S vacancy", "site": ["S", "4c", 0.4961, 0.25, 0.5591], "charge": 0}, "method": {"name": "r²SCAN supercell, relaxed in a fixed cell", "program": "dft", "known_error": "In 25 pure metals the vacancy's energy was 0.3 eV from the measured one on average and up to 1.1 eV off, and five vacancies other than O's in compounds with a gap were 0.2 to 1.1 eV too low; no alloy or metallic compound was checked, and of magnetic compounds only two oxides, whose O vacancies were 0.3 and 0.9 eV too high."}, "notes": ["It is in a supercell of 60 atoms that repeats every 10.0 Å.", "In the compound the chemical potential of S is at most its element's, and wherever it is lower, the vacancy costs less by as much.", "This functional tends to spread electrons that may really be localised, with a distortion and a deep level, and no starting structure was made to localise a single one.", "Only the neutral defect was calculated, though in a crystal with a gap a charged one may cost less.", "An element's sites are numbered in the order in which the structure lists them.", "The values leave out spin–orbit coupling.", "The remaining notes are on the crystal's structure and ground state.", "The gap in r²SCAN is typically 20 to 30% too narrow, by our tests.", "With spin–orbit coupling a gap in r²SCAN is usually too narrow, so it needn't be nearer the real one than the gap without."], "caution": "Some of these results are doubtful; see the notes after them.", "structure": {"cell": {"a": 7.059, "b": 9.96, "c": 7.012}, "sites": [["Ba", "4c", 0.0412, 0.25, 0.4917], ["Hf", "4a", 0, 0, 0], ["S", "4c", 0.4961, 0.25, 0.5591], ["S", "8d", 0.2144, 0.5308, 0.7147]], "relaxed_in": "r²SCAN", "starting_structure": "a calculated one from the Materials Project"}, "values": {"formation_energy_with_its_atom_put_in_its_element_eV": 3.75, "the_same_with_no_atom_moved_eV": 4.51, "element_as": "orthorhombic S₈ (space group Fddd)", "change_of_net_moment_muB": 0.0}, "ground_state": {"method": "r²SCAN", "program": "dft", "energy_above_hull_meV_per_atom": 0, "magnetic_order": "none"}, "notes_on_the_results": {"notes": ["Of the sites that DFT relaxed, the cheapest is S1. The energy with no atom moved is rough, since it adds the gain by relaxing as found on the relaxation's coarser k-points.", "Relaxing moves the nearest atoms: 2 Hf by 0.18 Å outwards. The distances that shorten by 0.4 Å or more, to under 3.6 Å, are 2 Ba–S from 3.88 to 3.46 Å.", "The crystal's gap in r²SCAN is 1.57 eV, and the vacancy leaves 2.0 electrons in the conduction band or near it. Electrons or holes crowd the band of so small a cell, and an estimate of that, 0.12 eV, has been taken off the energy. Even so, the vacancy's energy can lie 0.5 eV from a lone one's.", "The final run's finer k-points raised the vacancy's energy by 0.10 eV, which is included. One Ba lies 9.0 Å away, about as far as the supercell reaches, yet its bond to one S, which is 7.1 Å from the defect, goes from 3.25 to 3.47 Å. So the distortion may be that of the defect and its copies together, and a lone one's may differ. A learned potential (PET-OMat) gave DFT its first guesses, and found no other low minimum by pushing the atoms around this vacancy. From the undistorted crystal, DFT reached the same energy. Also relaxed: S2, 0.08 eV higher (its largest move is Ba's 0.33 Å and its highest filled level lies about 1.6 eV above the valence band).", "The remaining notes are on the crystal's structure and ground state.", "Learned potentials relaxed some other structures of this formula and put them higher, and DFT didn't calculate them, so one may still be lower."]}, "run_times": {"this_property": ["The learned potential PET-OMat, relaxations of a supercell with a vacancy (59 atoms, 2 defect positions): 67 s on 16 vCPUs (AMD EPYC).", "r²SCAN relaxation in a fixed cell, 5 runs (4 k-points): from 22 s (59 atoms, 4 steps) to 46 s (59 atoms, 9 steps) on 16 vCPUs (AMD EPYC), summing to 2.6 min.", "r²SCAN single point, 11 runs (59 atoms): from 15 s (4 k-points) to 60 s (4 k-points, spin-polarised) on 16 vCPUs (AMD EPYC), summing to 7.5 min.", "r²SCAN single point, 3 runs: from 9 s (20 atoms, 12 k-points) to 59 s (59 atoms, 4 k-points) on 4 vCPUs (AMD EPYC), summing to 82 s.", "Together these used 3.1 vCPU-hours.", "Its runs, timed or not, include those on the perfect crystal, but not any shared ones behind its element's energy."]}}